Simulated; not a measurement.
{"formula": "BaNdGaO4", "space_group": "P2_12_12_1", "property": "Bader charges", "method": {"name": "r²SCAN, with Bader's analysis of the density", "program": "our DFT code", "known_error": "In our tests on ten compounds of lanthanides with 4f in the core, our DFT code's charge on the lanthanide was 0.03 to 0.08 e higher than VASP's, and no other element's differed by more."}, "notes": ["A Bader charge is not an oxidation state: in a salt it's usually smaller, and in an alloy it also counts how the atoms share the space.", "Our own script averages the atoms' charges, and gives any maximum of the density on a bond between two like atoms of a non-metal or metalloid to those atoms.", "The remaining notes are on the crystal's structure and ground state.", "Nd is calculated as trivalent, with its 4f electrons held in the core, so their moment and levels are left out. Its PAW file is pslibrary's, regenerated with an added f projector that was set by agreement with VASP.", "The gap in r²SCAN is usually too narrow, but the 4f levels that are left out, above all Pr's and Tb's, can really lie inside a wide gap, and make the real one narrower still."], "values": {"mean_charges_e": {"Ba": 1.55, "Nd": 2.21, "Ga": 1.84, "O": -1.4}, "mean_basin_volumes_Å3": {"Ba": 22.8, "Nd": 16.1, "Ga": 8.4, "O": 14.1}}, "structure": {"cell": {"a": 5.861, "b": 7.113, "c": 9.942}, "sites": [["Ba", "4a", 0.0058, 0.0797, 0.4211], ["Nd", "4a", 0.0136, 0.2476, 0.7996], ["Ga", "4a", 0.0134, 0.5347, 0.4172], ["O", "4a", 0.0009, 0.9017, 0.9227], ["O", "4a", 0.1648, 0.7504, 0.4707], ["O", "4a", 0.2436, 0.4469, 0.3036], ["O", "4a", 0.2445, 0.9859, 0.183]], "relaxed_in": "r²SCAN", "starting_structure": "a measured one from the Crystallography Open Database"}, "ground_state": {"method": "r²SCAN", "program": "our DFT code", "energy_above_hull_meV_per_atom": 0, "magnetic_order_without_4f_moments": "none"}, "run_times": {"this_property": ["Our DFT code, r²SCAN single point with Bader charges (28 atoms, 90 k-points): 27 s on 16 vCPUs (AMD EPYC)."]}}